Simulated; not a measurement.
{"formula": "FrAs4O6I", "space_group": "P6/mmm", "property": "spin–orbit splittings at the band edges", "method": {"name": "r²SCAN with spin–orbit coupling", "program": "dft", "known_error": "In our tests on 11 semiconductors with no atom heavier than tellurium, r²SCAN's split-off energies were typically 5% under the measured ones (in Carrier and Wei, arXiv:cond-mat/0403409), while its gaps are usually too narrow, and its spin splittings have had only one test against measurement (Sakano et al., arXiv:1205.3005)."}, "notes": ["The bands, and so the gap, were made self-consistent with spin–orbit coupling, with no atom moved.", "The crystal has an inversion, which with time reversal keeps every level twofold, so no band's spins are split.", "The remaining notes are on the crystal's structure and ground state.", "Nearly all the compounds of Fr from which the hull is built are copies of like elements' compounds, so a missing competing phase is likelier than usual.", "The gap in r²SCAN+rVV10 is typically 20 to 30% too narrow, by our tests."], "structure": {"cell": {"a": 5.302, "c": 9.848}, "sites": [["Fr", "1a", 0, 0, 0], ["As", "4h", "1/3", "2/3", 0.3027], ["O", "6i", 0.5, 0, 0.2043], ["I", "1b", 0, 0, 0.5]], "relaxed_in": "r²SCAN+rVV10", "starting_structure": "a guess, made by putting other elements into another crystal's structure, with its cell estimated from like compounds, by learned potentials and a fit to DFT's volumes"}, "values": {"r²SCAN_gap_without_the_coupling_eV": 2.98, "r²SCAN_gap_with_the_coupling_eV": 2.92, "valence_top_at": "M", "conduction_bottom_at": "Γ", "valence_spin_splitting_meV": 0, "valence_spin_splitting_coefficient_α_eV_Å": 0, "conduction_spin_splitting_meV": 0, "conduction_spin_splitting_coefficient_α_eV_Å": 0}, "ground_state": {"method": "r²SCAN+rVV10", "program": "dft", "energy_above_hull_meV_per_atom": 0, "magnetic_order": "none"}, "notes_on_the_results": {"notes": ["Without the coupling, the conduction edge at Γ has three levels within 186 meV. With it, the second pair of levels there lies 154 meV higher than the first, and the third 224 meV higher. The closest fit to one threefold level has a split-off energy of 95 meV. That doesn't count as a value, since the fit misses one of the levels by 15 meV.", "Without the coupling, the valence edge isn't a threefold level that lies clear of the other bands, so it gets no split-off energy."]}, "run_times": {"this_property": ["r²SCAN single point, 2 runs (12 atoms): 11 s (75 k-points) and 20 s (196 k-points) on 4 vCPUs (Intel Xeon).", "r²SCAN single point with band energies, 2 runs (12 atoms, 75 k-points): 15 s (bands at 9 k-points) and 24 s (bands at 49 k-points) on 4 vCPUs (Intel Xeon).", "r²SCAN+SOC single point with band energies (12 atoms, 75 k-points, with a search for the band edges over many further k-points): 3.5 min on 16 vCPUs (Intel Xeon).", "Together these used 61 vCPU-minutes."]}}